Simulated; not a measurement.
{"formula": "Fe2MnSi", "space_group": "Fm-3m", "property": "magnetic order and moments", "units": {"net spin moment": "μB per formula unit", "spin moment of Fe": "μB", "spin moment of Mn": "μB"}, "notes": ["An atom's calculated moment is the spin within a sphere whose radius is about 0.4 of its shortest bond. That isn't what is measured: in an ionic crystal it leaves out part of the ion's spin, a tenth in one test. So no difference from a measured moment is worked out.", "A ground state's magnetic order is among collinear orders.", "A ground state's net spin moment is of the spins alone.", "A ground state's spin moment of Fe is of the spin within an atomic sphere.", "A ground state's spin moment of Mn is of the spin within an atomic sphere.", "A hybrid's magnetic order is among a few collinear orders from r²SCAN's search.", "The starting structure is a calculated one from the Materials Project, with 4 atoms in the primitive cell.", "Each ground state has the lowest of a few collinear magnetic orders, which needn't be the real crystal's.", "A method without structure_from relaxed the crystal itself. Its time sums all of its runs on this crystal, with any search of magnetic orders. A method with structure_from starts from that ground state, whose runs its time leaves out, and so does one with relaxed_again_from, which then relaxes the crystal by its own method. Runs on elements and free atoms, which many crystals share, are mostly left out too. Machines differ, so like runs' times can differ severalfold. K-points are counted before symmetry."], "calculated": {"the local density approximation": [{"method": "LDA", "program": "our DFT code", "qualified_as": {"net spin moment": "in its own antiferromagnetic order"}, "values": {"magnetic order": "antiferromagnetic", "net spin moment": 0.0, "spin moment of Fe": 0.44, "spin moment of Mn": 2.29}, "vCPU_hours": 0.38, "longest_run": "Our DFT code, LDA relaxation (4 atoms, 18×18×18 k-mesh, spin-polarised, 5 steps): 18 s on 4 vCPUs (Intel Xeon)"}], "GGAs": [{"method": "AM05", "program": "VASP 6.6.1", "qualified_as": {"net spin moment": "in its own antiferromagnetic order"}, "values": {"magnetic order": "antiferromagnetic", "net spin moment": 0.0, "spin moment of Fe": 0.47, "spin moment of Mn": 2.4}}, {"method": "BLYP", "program": "our DFT code", "qualified_as": {"net spin moment": "in its own antiferromagnetic order"}, "values": {"magnetic order": "antiferromagnetic", "net spin moment": 0.0, "spin moment of Fe": 0.62, "spin moment of Mn": 2.5}, "vCPU_hours": 0.48, "longest_run": "Our DFT code, BLYP single point (8 atoms, 512 k-points, spin-polarised, light settings): 25 s on 4 vCPUs (Intel Xeon)"}, {"method": "PBE", "program": "VASP 6.6.1", "qualified_as": {"net spin moment": "in its own antiferromagnetic order"}, "values": {"magnetic order": "antiferromagnetic", "net spin moment": 0.0, "spin moment of Fe": 0.58, "spin moment of Mn": 2.45}}, {"method": "PBE", "program": "our DFT code", "qualified_as": {"net spin moment": "in its own antiferromagnetic order"}, "values": {"magnetic order": "antiferromagnetic", "net spin moment": 0.0, "spin moment of Fe": 0.58, "spin moment of Mn": 2.45}, "vCPU_hours": 0.75, "longest_run": "Our DFT code, PBE single point with band energies (8 atoms, 2,916 k-points, bands at 266 k-points, spin-polarised): 55 s on 16 vCPUs (Intel Xeon)"}, {"method": "PBEsol", "program": "our DFT code", "qualified_as": {"net spin moment": "in its own antiferromagnetic order"}, "values": {"magnetic order": "antiferromagnetic", "net spin moment": 0.0, "spin moment of Fe": 0.51, "spin moment of Mn": 2.38}, "vCPU_hours": 0.42, "longest_run": "Our DFT code, PBEsol relaxation (8 atoms, 392 k-points, spin-polarised, 10 steps): 21 s on 4 vCPUs (Intel Xeon)"}, {"method": "PBEsol", "program": "VASP 6.6.1", "qualified_as": {"net spin moment": "in its own antiferromagnetic order"}, "values": {"magnetic order": "antiferromagnetic", "net spin moment": 0.0, "spin moment of Fe": 0.52, "spin moment of Mn": 2.38}}, {"method": "revPBE", "program": "our DFT code", "qualified_as": {"net spin moment": "in its own antiferromagnetic order"}, "values": {"magnetic order": "antiferromagnetic", "net spin moment": 0.0, "spin moment of Fe": 0.61, "spin moment of Mn": 2.51}, "vCPU_hours": 0.51, "longest_run": "Our DFT code, revPBE single point (8 atoms, 2,916 k-points, spin-polarised): 27 s on 16 vCPUs (Intel Xeon)"}, {"method": "RPBE", "program": "our DFT code", "qualified_as": {"net spin moment": "in its own antiferromagnetic order"}, "values": {"magnetic order": "antiferromagnetic", "net spin moment": 0.0, "spin moment of Fe": 0.62, "spin moment of Mn": 2.54}, "vCPU_hours": 0.4, "longest_run": "Our DFT code, RPBE single point (8 atoms, 512 k-points, spin-polarised, light settings): 24 s on 4 vCPUs (Intel Xeon)"}], "GGAs with dispersion forces": [{"method": "BEEF-vdW", "program": "VASP 6.6.1", "qualified_as": {"net spin moment": "in its own antiferromagnetic order"}, "values": {"magnetic order": "antiferromagnetic", "net spin moment": 0.0, "spin moment of Fe": 0.64, "spin moment of Mn": 2.55}}, {"method": "optB86b-vdW", "program": "VASP 6.6.1", "qualified_as": {"net spin moment": "in its own antiferromagnetic order"}, "values": {"magnetic order": "antiferromagnetic", "net spin moment": 0.0, "spin moment of Fe": 0.53, "spin moment of Mn": 2.46}}, {"method": "optB88-vdW", "program": "VASP 6.6.1", "qualified_as": {"net spin moment": "in its own antiferromagnetic order"}, "values": {"magnetic order": "antiferromagnetic", "net spin moment": 0.0, "spin moment of Fe": 0.56, "spin moment of Mn": 2.47}}, {"method": "PBE+D3", "program": "our DFT code", "qualified_as": {"net spin moment": "in its own antiferromagnetic order"}, "values": {"magnetic order": "antiferromagnetic", "net spin moment": 0.0, "spin moment of Fe": 0.56, "spin moment of Mn": 2.4}, "vCPU_hours": 0.49, "longest_run": "Our DFT code, PBE+D3 single point (8 atoms, 512 k-points, spin-polarised, light settings): 20 s on 4 vCPUs (Intel Xeon)"}, {"method": "rev-vdW-DF2", "program": "VASP 6.6.1", "qualified_as": {"net spin moment": "in its own antiferromagnetic order"}, "values": {"magnetic order": "antiferromagnetic", "net spin moment": 0.0, "spin moment of Fe": 0.52, "spin moment of Mn": 2.45}}, {"method": "revPBE+D3", "program": "our DFT code", "qualified_as": {"net spin moment": "in its own antiferromagnetic order"}, "values": {"magnetic order": "antiferromagnetic", "net spin moment": 0.0, "spin moment of Fe": 0.56, "spin moment of Mn": 2.41}, "vCPU_hours": 0.7, "longest_run": "Our DFT code, revPBE+D3 relaxation (8 atoms, 490 k-points, spin-polarised, 9 steps): 54 s on 4 vCPUs (Intel Xeon)"}, {"method": "rVV10", "program": "VASP 6.6.1", "qualified_as": {"net spin moment": "in its own antiferromagnetic order"}, "values": {"magnetic order": "antiferromagnetic", "net spin moment": 0.0, "spin moment of Fe": 0.6, "spin moment of Mn": 2.36}}, {"method": "vdW-DF-cx", "program": "VASP 6.6.1", "qualified_as": {"net spin moment": "in its own antiferromagnetic order"}, "values": {"magnetic order": "antiferromagnetic", "net spin moment": 0.0, "spin moment of Fe": 0.51, "spin moment of Mn": 2.44}}, {"method": "vdW-DF2", "program": "VASP 6.6.1", "qualified_as": {"net spin moment": "in its own antiferromagnetic order"}, "values": {"magnetic order": "antiferromagnetic", "net spin moment": 0.0, "spin moment of Fe": 0.65, "spin moment of Mn": 2.47}}, {"method": "vdW-DF3-opt2", "program": "VASP 6.6.1", "qualified_as": {"net spin moment": "in its own antiferromagnetic order"}, "values": {"magnetic order": "antiferromagnetic", "net spin moment": 0.0, "spin moment of Fe": 0.52, "spin moment of Mn": 2.43}}], "meta-GGAs": [{"method": "LAK", "program": "VASP 6.6.1", "values": {"magnetic order": "ferromagnetic", "net spin moment": 9.14, "spin moment of Fe": 3.03, "spin moment of Mn": 3.47}, "notes_on_the_results": {"notes": ["Its relaxed structure has space group I4/mmm."]}}, {"method": "MS2", "program": "VASP 6.6.1", "qualified_as": {"magnetic order": "undecided", "net spin moment": "in its own antiferromagnetic order"}, "notes": ["In our tests on magnetic metals, MS2's runs in VASP on one structure settled in states up to 0.17 eV per atom apart."], "values": {"magnetic order": "antiferromagnetic", "net spin moment": 0.0, "spin moment of Fe": 1.04, "spin moment of Mn": 2.14}, "notes_on_the_results": {"notes": ["Its relaxed structure has space group I4/mmm, to within 0.1 Å."]}}, {"method": "OFR2", "program": "VASP 6.6.1", "qualified_as": {"net spin moment": "in its own antiferromagnetic order"}, "values": {"magnetic order": "antiferromagnetic", "net spin moment": 0.0, "spin moment of Fe": 0.7, "spin moment of Mn": 2.43}}, {"method": "revTPSS", "program": "VASP 6.6.1", "qualified_as": {"net spin moment": "in its own antiferromagnetic order"}, "values": {"magnetic order": "antiferromagnetic", "net spin moment": 0.0, "spin moment of Fe": 0.61, "spin moment of Mn": 2.42}}, {"method": "r²SCAN", "program": "our DFT code", "qualified_as": {"net spin moment": "in its own antiferromagnetic order"}, "notes": ["In our tests r²SCAN made most magnetic metals' net moments too large, a few by over half. A weak moment can be several times too large, and even a large one may not be real."], "values": {"magnetic order": "antiferromagnetic", "net spin moment": 0.0, "spin moment of Fe": 0.89, "spin moment of Mn": 2.76}, "vCPU_hours": 0.89, "H100_GPU_hours": 0.0077, "longest_run": "Our DFT code, r²SCAN single point (8 atoms, 972 k-points, spin-polarised): 5.0 min on 4 vCPUs (AMD EPYC 7R43)"}, {"method": "r²SCAN", "program": "VASP 6.6.1", "qualified_as": {"net spin moment": "in its own antiferromagnetic order"}, "notes": ["In our tests r²SCAN made most magnetic metals' net moments too large, a few by over half. A weak moment can be several times too large, and even a large one may not be real."], "values": {"magnetic order": "antiferromagnetic", "net spin moment": 0.0, "spin moment of Fe": 0.89, "spin moment of Mn": 2.75}}, {"method": "r²SCAN", "program": "ABINIT 10.8.3", "qualified_as": {"net spin moment": "in its own antiferromagnetic order"}, "notes": ["In our tests r²SCAN made most magnetic metals' net moments too large, a few by over half. A weak moment can be several times too large, and even a large one may not be real."], "values": {"magnetic order": "antiferromagnetic", "net spin moment": 0.0, "spin moment of Fe": 0.89, "spin moment of Mn": 2.76}}, {"method": "r²SCAN+D3", "program": "our DFT code", "qualified_as": {"net spin moment": "in its own antiferromagnetic order"}, "notes": ["In our tests, without D3, r²SCAN made most magnetic metals' net moments too large, a few by over half. A weak moment can be several times too large, and even a large one may not be real."], "values": {"magnetic order": "antiferromagnetic", "net spin moment": 0.0, "spin moment of Fe": 0.86, "spin moment of Mn": 2.73}, "vCPU_hours": 0.85, "longest_run": "Our DFT code, r²SCAN+D3 single point (8 atoms, 512 k-points, spin-polarised, light settings): 2.2 min on 4 vCPUs (Intel Xeon)"}, {"method": "r²SCAN+D4", "program": "our DFT code", "qualified_as": {"net spin moment": "in its own antiferromagnetic order"}, "notes": ["In our tests, without D4, r²SCAN made most magnetic metals' net moments too large, a few by over half. A weak moment can be several times too large, and even a large one may not be real."], "values": {"magnetic order": "antiferromagnetic", "net spin moment": 0.0, "spin moment of Fe": 0.87, "spin moment of Mn": 2.74}, "vCPU_hours": 0.97, "longest_run": "Our DFT code, r²SCAN+D4 single point (8 atoms, 512 k-points, spin-polarised, light settings): 2.2 min on 4 vCPUs (Intel Xeon)"}, {"method": "r²SCAN+rVV10", "program": "our DFT code", "qualified_as": {"net spin moment": "in its own antiferromagnetic order"}, "notes": ["In our tests, without rVV10, r²SCAN made most magnetic metals' net moments too large, a few by over half. A weak moment can be several times too large, and even a large one may not be real."], "values": {"magnetic order": "antiferromagnetic", "net spin moment": 0.0, "spin moment of Fe": 0.87, "spin moment of Mn": 2.74}, "vCPU_hours": 0.85, "longest_run": "Our DFT code, r²SCAN+rVV10 single point (8 atoms, 512 k-points, spin-polarised, light settings): 1.8 min on 4 vCPUs (Intel Xeon)"}], "hybrid functionals": [{"method": "B3LYP", "program": "our DFT code", "notes": ["In a magnetic alloy or element, B3LYP has several states of the d orbitals, and one of lower symmetry may lie below this one. In our tests in HSE06 one did in four of eight such metals, by 0.04 to 0.21 eV per atom. Opposed spins can themselves lower the symmetry and reach such a state, so the difference between the two orders may be off by as much."], "values": {"magnetic order": "ferrimagnetic", "net spin moment": 0.28, "spin moment of Fe": 2.59, "spin moment of Mn": 3.71}, "vCPU_hours": 13, "H100_GPU_hours": 0.0077, "longest_run": "Our DFT code, B3LYP relaxation (8 atoms, 256 k-points, spin-polarised, 10 steps): 24 min on 16 vCPUs (AMD EPYC)"}, {"method": "HSE06", "program": "our DFT code", "qualified_as": {"magnetic order": "its energy against the other sort of order wasn't established", "net spin moment": "in its own antiferromagnetic order"}, "values": {"magnetic order": "antiferromagnetic", "net spin moment": 0.0, "spin moment of Fe": 2.64, "spin moment of Mn": 3.78}, "vCPU_hours": 8.7, "H100_GPU_hours": 0.0077, "longest_run": "Our DFT code, HSE06 relaxation (8 atoms, 256 k-points, spin-polarised, 8 steps): 13 min on 16 vCPUs (Intel Xeon)"}, {"method": "HSE06+D3", "program": "our DFT code", "qualified_as": {"magnetic order": "its energy against the other sort of order wasn't established", "net spin moment": "in its own antiferromagnetic order"}, "values": {"magnetic order": "antiferromagnetic", "net spin moment": 0.0, "spin moment of Fe": 2.52, "spin moment of Mn": 3.65}, "vCPU_hours": 8.5, "longest_run": "Our DFT code, HSE06+D3 relaxation (8 atoms, 256 k-points, spin-polarised, 7 steps): 9.3 min on 16 vCPUs (AMD EPYC)"}, {"method": "HSEsol", "program": "our DFT code", "qualified_as": {"magnetic order": "its energy against the other sort of order wasn't established", "net spin moment": "in its own antiferromagnetic order"}, "values": {"magnetic order": "antiferromagnetic", "net spin moment": 0.0, "spin moment of Fe": 2.49, "spin moment of Mn": 3.61}, "vCPU_hours": 8.3, "H100_GPU_hours": 0.0077, "longest_run": "Our DFT code, HSEsol relaxation (8 atoms, 256 k-points, spin-polarised, 9 steps): 12 min on 16 vCPUs (AMD EPYC)"}, {"method": "PBE0", "program": "our DFT code", "qualified_as": {"magnetic order": "its energy against the other sort of order wasn't established"}, "values": {"magnetic order": "ferrimagnetic", "net spin moment": 0.34, "spin moment of Fe": 2.69, "spin moment of Mn": 3.85}, "vCPU_hours": 14, "H100_GPU_hours": 0.0077, "longest_run": "Our DFT code, PBE0 relaxation (8 atoms, 256 k-points, spin-polarised, 9 steps): 16 min on 16 vCPUs (AMD EPYC)"}, {"method": "r²SCAN0", "program": "our DFT code", "qualified_as": {"magnetic order": "its energy against the other sort of order wasn't established", "net spin moment": "in its own antiferromagnetic order"}, "values": {"magnetic order": "antiferromagnetic", "net spin moment": 0.0, "spin moment of Fe": 2.79, "spin moment of Mn": 4.0}, "vCPU_hours": 15, "H100_GPU_hours": 0.0077, "longest_run": "Our DFT code, r²SCAN0 relaxation (8 atoms, 256 k-points, spin-polarised, 9 steps): 14 min on 16 vCPUs (AMD EPYC)"}, {"method": "r²SCANh", "program": "our DFT code", "qualified_as": {"magnetic order": "its energy against the other sort of order wasn't established", "net spin moment": "in its own antiferromagnetic order"}, "values": {"magnetic order": "antiferromagnetic", "net spin moment": 0.0, "spin moment of Fe": 2.24, "spin moment of Mn": 3.42}, "vCPU_hours": 12, "H100_GPU_hours": 0.0077, "longest_run": "Our DFT code, r²SCANh relaxation (8 atoms, 256 k-points, spin-polarised, 8 steps): 21 min on 16 vCPUs (Intel Xeon)"}]}, "without_a_value": [{"methods": ["PBE+U in our DFT code"], "why": "Our set-up doesn't run it: PBE+U's Hubbard U and elements' energies were fitted to oxides, and don't hold in an alloy."}, {"methods": ["SCAN in VASP"], "why": "Our set-up doesn't run it."}, {"methods": ["r²SCAN-L in VASP"], "why": "Our set-up doesn't run it."}], "notes_on_the_results": {"notes_on_several_methods": [{"methods": ["B3LYP", "HSE06", "HSEsol", "PBE0", "r²SCAN0"], "note": "Its relaxed structure has space group R-3m."}]}}